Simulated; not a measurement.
{"formula": "Ho", "space_group": "P6_3/mmc", "property": "relaxed structure and ground state", "method": {"name": "RPBE", "program": "our DFT code", "in_general": "The crystal is relaxed with density functional theory in our DFT code, a plane-wave PAW code, using RPBE, a GGA functional, with spin. DFT starts from a learned potential's guess (PET-MAD or PET-OMat) where that lies near the starting structure, and from the starting structure too where the guess goes far. A few collinear magnetic orders are tried wherever a moment survives, and the relaxation keeps the starting symmetry unless such an order lowers it. All this is at 0 K, for perfectly ordered crystals, without zero-point energy, spin–orbit coupling, a Hubbard U or long-range dispersion forces.", "caveats": ["Holding 4f in the core can leave false steps in formation energy against La and Lu, which keep it in the valence. We haven't measured them in RPBE. A frozen 4f shell overstates the lanthanides' contraction. In our r²SCAN tests against measured cells, insulators' volumes were typically 2% too large with Pr or Nd and 1 to 2% too small with Dy to Tm, against 0.5% too large with Y, La or Lu.", "Our PAW files hold the 4f electrons of Ho in the core, as those of a trivalent ion, so its 4f moments and levels are left out unless a method treats that shell by name."]}, "notes": ["Ho is calculated as trivalent, with its 4f electrons held in the core, so their moment and levels are left out. Its PAW file is pslibrary's, regenerated by Quantum ESPRESSO 7.5's atomic code with an added f projector that was set by agreement with VASP.", "Holding 4f in the core can leave false steps in formation energy against La and Lu, which keep it in the valence. We haven't measured them in RPBE. A frozen 4f shell overstates the lanthanides' contraction. In our r²SCAN tests against measured cells, insulators' volumes were typically 2% too large with Pr or Nd and 1 to 2% too small with Dy to Tm, against 0.5% too large with Y, La or Lu."], "values": {"volume_Å3_per_atom": 32.81, "density_g_per_cm3": 8.35, "formation_energy_eV_per_atom": 0.0, "band_gap_eV": 0.0, "magnetic_order_without_4f_moments": "none"}, "structure": {"cell": {"a": 3.654, "c": 5.674}, "sites": [["Ho", "2c", "1/3", "2/3", 0.25]], "relaxed_in": "RPBE", "starting_structure": "a measured one from the Crystallography Open Database", "before_relaxation": {"space_group": "P6_3/mmc", "cell": {"a": 3.577, "c": 5.616}, "sites": [["Ho", "2c", "1/3", "2/3", 0.25]]}}, "measured": ["Measured at an unlisted temperature: a = 3.577 Å and c = 5.616 Å (Spedding et al., Acta Crystallographica, 1956; COD 9010994). The relaxed volume is 5.4% larger."], "notes_on_the_results": {"notes": ["Relaxed Ho: space group P6_3/mmc, 2 atoms in the primitive cell, 32.81 Å³ per atom, 8.35 g/cm³", "Neighbours: Ho has 12 Ho (6 at 3.54 and 6 at 3.65 Å) [anticuboctahedron].", "Formation energy: 0.000 eV per atom, from hcp Ho (space group P6_3/mmc).", "Magnetism: no moments. No lower state came from starting with parallel or opposed spins. Ho's 4f moment is left out, since its 4f electrons are held in the core.", "Band gap (RPBE): none, so it is a metal. The density of states at the Fermi level, averaged over about 0.1 eV, is 1.80 per eV per atom."]}, "run_times": {"this_calculation": ["Our DFT code, RPBE single point, 6 runs: from 3 s (2 atoms, 1,152 k-points, light settings) to 20 s (4 atoms, 576 k-points, spin-polarised, light settings) on 4 vCPUs, summing to 54 s.", "Our DFT code, RPBE relaxation, 2 runs (2 atoms): 7 s (3,888 k-points, 3 steps) and 8 s (1,764 k-points, 6 steps) on 4 vCPUs (AMD EPYC).", "Our DFT code, RPBE single point with band energies (2 atoms, 847 k-points, bands at 259 k-points): 5 s on 4 vCPUs (Intel Xeon).", "Together these used 4.9 vCPU-minutes."]}}